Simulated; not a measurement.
{"material": "amorphous Ca₂Sc₂O₅ on SiGe", "family": "amorphous insulators on silicon, germanium and other cubic channels", "design": {"channel": "SiGe", "host": "Ca", "guest": "Sc", "share": 0.5, "nitrogen": 0}, "what": "one periodic stack of amorphous Ca₂Sc₂O₅ and SiGe(001), with two interfaces", "formula": "Ca28Sc28Ge44O86Si44", "method": "A stack is periodic, with two abrupt interfaces on SiGe(001), and has no native oxide, interlayer, hydrogen or fixed charge. The insulator has just enough extra anions to take the electrons of the faces' cut bonds. The channel is an unstrained, ordered cell of eight atoms, and not a random alloy. The insulator was melted and quenched between the faces by the learned potential PET-MAD, with every mass set to 25 u, under restraints that keep the channel whole, its back bonds free of anions, the anions apart and the film unpolarised. Then r²SCAN relaxed it for up to about eight steps at one k-point, with the channel's inner planes held, and lined up the two sides by the potentials at their atoms. The insulator's edges are medians over 6 cells of the glass alone, which PET-MAD quenched and r²SCAN relaxed. They are from PBE0 with 1/ε∞ of exact exchange, in one snapshot of PET-MAD's zero-point and 300 K vibrations. The channel's edges are HSE06's at r²SCAN's lattice, with the valence edge raised as spin–orbit coupling raises r²SCAN's. The code is our DFT code, but for the channel's lattice and spin–orbit shift and the glass's ε∞, which are VASP's.", "check_against_measurements": {"summary": "This method failed its check, against internal photoemission from one group on 12 channels and photoemission from seven groups on silicon. Between channels, a change in the insulator's conduction edge over the channel's valence edge was 0.68 eV off (root mean square), where 0.5 was allowed and predicting no change gives 0.70. A change of insulator was 0.69 eV off for electrons, against 0.64, and 0.87 for holes, against 0.92. Without silica, both were about twice as far off as predicting no change. Against internal photoemission, the conduction edges of insulators other than silica lay 0.5 eV too low on silicon, on average, and 0.5 eV too high on germanium. Barriers for holes were 0.7 eV too high on average, and Al₂O₃'s and HfO₂'s on silicon 0.9 to 2.3 eV too high. Nine of the alloy channels weren't compared, SiGe among them. The channel's gap, which the barrier for electrons subtracts, is unchecked, as are the density, the permittivity and the bonds.", "properties": {}}, "caveats": ["The potential feels no long-range field, and it sets where the ions near the interface end up, and so the interface's dipole. Melting eight pairs again in r²SCAN moved their mean barriers by up to 0.7 eV, and the standard errors leave that out.", "A stack has a gap if r²SCAN gives it over 0.3 eV at its one k-point. The others are averaged in, and the mean is unsound if they are the majority.", "By our own rule, a cell is partly crystallised if its cations' strongest Bragg peak is over half a perfect crystal's. Glassy ones have 0.15 to 0.4 of it, and some lie between.", "The hybrid's gaps of these glasses can miss those of real films by about 2 eV either way. Silica's is 9.9 eV against a measured 8.9 (Afanas'ev and Stesmans, 2000)."], "this_stack": {"electron_barrier_ev": 1.852, "hole_barrier_ev": 2.918, "r2scan_gap_at_one_k_point_ev": 1.165}, "mean_of_all_stacks": {"electron_barrier_ev": 2.168, "hole_barrier_ev": 2.602, "percent_with_a_gap": 100.0}, "partly_crystallised": false, "strongest_bragg_peak_of_the_cations": 0.19, "mean_atom_of_the_channel_faces": {"bonds_to_insulator_anions": 2.062, "bonds_to_insulator_cations": 0.0, "bonds_along_the_face": 0.0, "share_with_under_four_bonds": 0.0}, "largest_force_left_ev_angstrom": 0.073, "quench_ps": 13.8, "structure_from_learned_potential": {"lattice_angstrom": [[11.106, 0.0, 0.0], [0.0, 11.106, 0.0], [0.0, 0.0, 32.946]], "sites_fractional": [["Si", 0.992, 0.0024, 0.4227], ["Ge", 0.2805, 0.2689, 0.4233], ["Si", 0.971, 0.4787, 0.4255], ["Ge", 0.2758, 0.7741, 0.4224], ["Si", 0.4858, 0.9928, 0.417], ["Ge", 0.7443, 0.2764, 0.4243], ["Si", 0.4883, 0.4849, 0.4193], ["Ge", 0.7849, 0.7777, 0.4207], ["Si", 0.117, 0.374, 0.385], ["Ge", 0.3796, 0.1293, 0.3761], ["Si", 0.1242, 0.8839, 0.3809], ["Ge", 0.3778, 0.6245, 0.3798], ["Si", 0.6197, 0.3817, 0.3763], ["Ge", 0.8718, 0.1313, 0.3826], ["Si", 0.6272, 0.879, 0.3801], ["Ge", 0.888, 0.6249, 0.379], ["Si", 0.0033, 0.2496, 0.3396], ["Ge", 0.2466, 0.0033, 0.3367], ["Si", 0.0091, 0.7534, 0.3377], ["Ge", 0.2416, 0.4999, 0.3396], ["Si", 0.5057, 0.2517, 0.3356], ["Ge", 0.7486, 0.0052, 0.338], ["Si", 0.506, 0.7491, 0.3382], ["Ge", 0.7502, 0.5068, 0.337], ["Si", 0.1223, 0.125, 0.295], ["Ge", 0.3778, 0.375, 0.295], ["Si", 0.1223, 0.625, 0.295], ["Ge", 0.3778, 0.875, 0.295], ["Si", 0.6223, 0.125, 0.295], ["Ge", 0.8778, 0.375, 0.295], ["Si", 0.6223, 0.625, 0.295], ["Ge", 0.8778, 0.875, 0.295], ["Si", 0.0027, 0.0, 0.2528], ["Ge", 0.2472, 0.25, 0.2528], ["Si", 0.0027, 0.5, 0.2528], ["Ge", 0.2472, 0.75, 0.2528], ["Si", 0.5027, 0.0, 0.2528], ["Ge", 0.7472, 0.25, 0.2528], ["Si", 0.5027, 0.5, 0.2528], ["Ge", 0.7472, 0.75, 0.2528], ["Si", 0.1223, 0.375, 0.2107], ["Ge", 0.3778, 0.125, 0.2107], ["Si", 0.1223, 0.875, 0.2107], ["Ge", 0.3778, 0.625, 0.2107], ["Si", 0.6223, 0.375, 0.2107], ["Ge", 0.8778, 0.125, 0.2107], ["Si", 0.6223, 0.875, 0.2107], ["Ge", 0.8778, 0.625, 0.2107], ["Si", 0.0027, 0.25, 0.1685], ["Ge", 0.2472, 0.0, 0.1685], ["Si", 0.0027, 0.75, 0.1685], ["Ge", 0.2472, 0.5, 0.1685], ["Si", 0.5027, 0.25, 0.1685], ["Ge", 0.7472, 0.0, 0.1685], ["Si", 0.5027, 0.75, 0.1685], ["Ge", 0.7472, 0.5, 0.1685], ["Si", 0.1223, 0.125, 0.1264], ["Ge", 0.3778, 0.375, 0.1264], ["Si", 0.1223, 0.625, 0.1264], ["Ge", 0.3778, 0.875, 0.1264], ["Si", 0.6223, 0.125, 0.1264], ["Ge", 0.8778, 0.375, 0.1264], ["Si", 0.6223, 0.625, 0.1264], ["Ge", 0.8778, 0.875, 0.1264], ["Si", 0.9984, 0.0006, 0.0852], ["Ge", 0.2544, 0.2456, 0.0841], ["Si", 0.9952, 0.5048, 0.0845], ["Ge", 0.2495, 0.7488, 0.0829], ["Si", 0.5006, 0.0026, 0.0815], ["Ge", 0.7411, 0.2598, 0.083], ["Si", 0.51, 0.4936, 0.083], ["Ge", 0.7503, 0.7513, 0.0808], ["Si", 0.1196, 0.374, 0.0485], ["Ge", 0.3865, 0.1347, 0.0349], ["Si", 0.1083, 0.8694, 0.0429], ["Ge", 0.3886, 0.6207, 0.0423], ["Si", 0.6126, 0.3672, 0.0343], ["Ge", 0.8807, 0.1366, 0.046], ["Si", 0.6244, 0.8819, 0.0384], ["Ge", 0.8785, 0.6224, 0.0354], ["Si", 0.0117, 0.2515, 0.0044], ["Ge", 0.2095, 0.0182, 0.0025], ["Si", 0.0381, 0.7163, 0.9958], ["Ge", 0.238, 0.4983, 0.006], ["Si", 0.5259, 0.2116, 0.976], ["Ge", 0.7532, 0.0285, 0.0], ["Si", 0.5145, 0.7392, 0.9986], ["Ge", 0.7217, 0.5252, 0.9892], ["O", 0.2356, 0.3478, 0.6404], ["O", 0.2779, 0.0327, 0.6268], ["Sc", 0.6357, 0.4214, 0.5766], ["O", 0.7961, 0.403, 0.5428], ["O", 0.9681, 0.841, 0.5293], ["O", 0.5261, 0.0619, 0.4571], ["Ca", 0.1489, 0.8285, 0.5701], ["Ca", 0.9625, 0.5752, 0.7882], ["Ca", 0.6196, 0.2061, 0.6511], ["O", 0.6104, 0.6471, 0.9761], ["O", 0.22, 0.6539, 0.7913], ["O", 0.6137, 0.8602, 0.5351], ["O", 0.3478, 0.8756, 0.5646], ["Ca", 0.6174, 0.7116, 0.5944], ["Sc", 0.1495, 0.8089, 0.7683], ["O", 0.6576, 0.139, 0.9712], ["Sc", 0.7887, 0.2278, 0.5244], ["Ca", 0.5255, 0.2343, 0.8851], ["O", 0.9114, 0.6708, 0.855], ["Ca", 0.823, 0.8029, 0.9267], ["O", 0.9077, 0.1653, 0.8243], ["O", 0.9705, 0.833, 0.6752], ["Ca", 0.7208, 0.0563, 0.7658], ["O", 0.4491, 0.8742, 0.688], ["O", 0.7143, 0.2977, 0.8773], ["Ca", 0.4416, 0.8957, 0.5036], ["O", 0.2261, 0.2219, 0.568], ["O", 0.6966, 0.8634, 0.7333], ["Sc", 0.1315, 0.9216, 0.6649], ["O", 0.7345, 0.9404, 0.8231], ["Sc", 0.161, 0.1907, 0.6338], ["O", 0.0267, 0.9685, 0.6092], ["O", 0.3568, 0.8639, 0.889], ["O", 0.256, 0.6373, 0.899], ["Sc", 0.4872, 0.954, 0.9219], ["O", 0.6871, 0.2007, 0.5742], ["Ca", 0.932, 0.8655, 0.8284], ["O", 0.4002, 0.3769, 0.4377], ["Ca", 0.54, 0.5103, 0.6652], ["O", 0.5148, 0.3315, 0.9478], ["Sc", 0.9305, 0.1446, 0.6862], ["O", 0.2254, 0.8596, 0.7172], ["Ca", 0.5114, 0.266, 0.7474], ["O", 0.8534, 0.3959, 0.4385], ["Ca", 0.0337, 0.7427, 0.4753], ["O", 0.3533, 0.3324, 0.8743], ["Sc", 0.8549, 0.915, 0.6332], ["O", 0.241, 0.7434, 0.4735], ["O", 0.6874, 0.2538, 0.7792], ["Sc", 0.5836, 0.8797, 0.8445], ["Ca", 0.963, 0.3804, 0.5849], ["O", 0.7984, 0.9341, 0.5773], ["O", 0.7302, 0.796, 0.6502], ["O", 0.1072, 0.0958, 0.6869], ["O", 0.9052, 0.8883, 0.4386], ["O", 0.9079, 0.0199, 0.7392], ["Sc", 0.3081, 0.0595, 0.5673], ["O", 0.9892, 0.2542, 0.6393], ["Sc", 0.6183, 0.9338, 0.6808], ["Ca", 0.0495, 0.1309, 0.7721], ["Ca", 0.8519, 0.6194, 0.6567], ["O", 0.851, 0.9724, 0.9626], ["Ca", 0.7757, 0.0594, 0.8826], ["O", 0.4482, 0.6286, 0.727], ["O", 0.7746, 0.7258, 0.4717], ["O", 0.6434, 0.8827, 0.9054], ["Ca", 0.2629, 0.2281, 0.9334], ["O", 0.154, 0.0138, 0.535], ["Sc", 0.3002, 0.2996, 0.8156], ["Sc", 0.7825, 0.8684, 0.5148], ["Sc", 0.1297, 0.1667, 0.5076], ["O", 0.1538, 0.1248, 0.8877], ["Ca", 0.3597, 0.7093, 0.8414], ["Ca", 0.7382, 0.5739, 0.8578], ["Sc", 0.0258, 0.0352, 0.9266], ["O", 0.0556, 0.0821, 0.457], ["O", 0.576, 0.6907, 0.8363], ["O", 0.5604, 0.0893, 0.7128], ["Ca", 0.3928, 0.4835, 0.9198], ["O", 0.0102, 0.5286, 0.6276], ["O", 0.7952, 0.0454, 0.5121], ["Sc", 0.0336, 0.238, 0.8614], ["O", 0.1254, 0.2901, 0.8106], ["Ca", 0.3881, 0.9916, 0.7423], ["Sc", 0.4811, 0.2181, 0.4944], ["Sc", 0.848, 0.3415, 0.9214], ["Sc", 0.9578, 0.0146, 0.5536], ["Ca", 0.7242, 0.5292, 0.4921], ["O", 0.0182, 0.5484, 0.4642], ["O", 0.8886, 0.5283, 0.7182], ["O", 0.2904, 0.5101, 0.5685], ["O", 0.1379, 0.9487, 0.803], ["Sc", 0.7912, 0.3033, 0.8233], ["O", 0.4441, 0.6901, 0.6362], ["Sc", 0.3955, 0.877, 0.624], ["O", 0.9373, 0.934, 0.8896], ["O", 0.9226, 0.1767, 0.9107], ["O", 0.0048, 0.7408, 0.9487], ["O", 0.5527, 0.9823, 0.6199], ["Sc", 0.3488, 0.3555, 0.5868], ["O", 0.4702, 0.3487, 0.5339], ["O", 0.5481, 0.5517, 0.4569], ["Ca", 0.3053, 0.0125, 0.8405], ["O", 0.2216, 0.5707, 0.6986], ["O", 0.4657, 0.0856, 0.5362], ["Sc", 0.34, 0.7263, 0.6878], ["O", 0.194, 0.9489, 0.9529], ["O", 0.3758, 0.4029, 0.7743], ["O", 0.2554, 0.4172, 0.9603], ["O", 0.9724, 0.2014, 0.5373], ["O", 0.7964, 0.469, 0.7988], ["O", 0.9412, 0.3401, 0.9743], ["O", 0.5952, 0.5699, 0.5445], ["O", 0.1048, 0.1496, 0.9815], ["O", 0.6957, 0.5334, 0.6213], ["Sc", 0.7838, 0.3907, 0.7369], ["O", 0.4286, 0.8041, 0.9643], ["Sc", 0.2669, 0.7836, 0.9338], ["Ca", 0.4163, 0.5377, 0.5156], ["O", 0.1626, 0.6368, 0.9873], ["O", 0.2847, 0.2122, 0.4745], ["Ca", 0.0438, 0.5851, 0.9001], ["O", 0.9591, 0.4018, 0.8786], ["O", 0.6401, 0.3648, 0.7016], ["O", 0.5102, 0.0424, 0.8681], ["O", 0.3933, 0.8858, 0.4329], ["O", 0.9238, 0.2778, 0.7257], ["O", 0.442, 0.8718, 0.7986], ["Ca", 0.2079, 0.5682, 0.627], ["Ca", 0.0488, 0.4207, 0.685], ["O", 0.7808, 0.0547, 0.6632], ["O", 0.7725, 0.5122, 0.9372], ["O", 0.6738, 0.2703, 0.4737], ["Ca", 0.5708, 0.7372, 0.7661], ["O", 0.3621, 0.1506, 0.7897], ["O", 0.9737, 0.7661, 0.7678], ["Sc", 0.3061, 0.5464, 0.7508], ["Sc", 0.6321, 0.0259, 0.5672], ["Sc", 0.8763, 0.852, 0.7261], ["O", 0.2241, 0.787, 0.6362], ["O", 0.4405, 0.1191, 0.9466], ["O", 0.507, 0.3582, 0.6191]]}, "structure_after_r2scan": {"lattice_angstrom": [[11.106, 0.0, 0.0], [0.0, 11.106, 0.0], [0.0, 0.0, 32.946]], "sites_fractional": [["Si", 0.9884, 0.9991, 0.4232], ["Ge", 0.2799, 0.2667, 0.4237], ["Si", 0.9697, 0.4763, 0.4261], ["Ge", 0.2721, 0.7728, 0.4228], ["Si", 0.4843, 0.9885, 0.4175], ["Ge", 0.7434, 0.276, 0.4237], ["Si", 0.4854, 0.4836, 0.4195], ["Ge", 0.7834, 0.7735, 0.4207], ["Si", 0.1161, 0.3708, 0.3856], ["Ge", 0.3795, 0.1277, 0.3767], ["Si", 0.1223, 0.8832, 0.3813], ["Ge", 0.375, 0.6246, 0.3802], ["Si", 0.6172, 0.38, 0.3766], ["Ge", 0.8695, 0.1302, 0.3833], ["Si", 0.6266, 0.8765, 0.3806], ["Ge", 0.8868, 0.6226, 0.379], ["Si", 0.0015, 0.2481, 0.3395], ["Ge", 0.2462, 0.0016, 0.3367], ["Si", 0.0079, 0.7525, 0.3375], ["Ge", 0.2409, 0.4978, 0.3395], ["Si", 0.504, 0.2504, 0.3354], ["Ge", 0.7477, 0.0034, 0.338], ["Si", 0.5045, 0.748, 0.3382], ["Ge", 0.7486, 0.5039, 0.3367], ["Si", 0.1223, 0.125, 0.295], ["Ge", 0.3778, 0.375, 0.295], ["Si", 0.1223, 0.625, 0.295], ["Ge", 0.3778, 0.875, 0.295], ["Si", 0.6223, 0.125, 0.295], ["Ge", 0.8778, 0.375, 0.295], ["Si", 0.6223, 0.625, 0.295], ["Ge", 0.8778, 0.875, 0.295], ["Si", 0.0027, 0.0, 0.2528], ["Ge", 0.2472, 0.25, 0.2528], ["Si", 0.0027, 0.5, 0.2528], ["Ge", 0.2472, 0.75, 0.2528], ["Si", 0.5027, 0.0, 0.2528], ["Ge", 0.7472, 0.25, 0.2528], ["Si", 0.5027, 0.5, 0.2528], ["Ge", 0.7472, 0.75, 0.2528], ["Si", 0.1223, 0.375, 0.2107], ["Ge", 0.3778, 0.125, 0.2107], ["Si", 0.1223, 0.875, 0.2107], ["Ge", 0.3778, 0.625, 0.2107], ["Si", 0.6223, 0.375, 0.2107], ["Ge", 0.8778, 0.125, 0.2107], ["Si", 0.6223, 0.875, 0.2107], ["Ge", 0.8778, 0.625, 0.2107], ["Si", 0.0027, 0.25, 0.1685], ["Ge", 0.2472, 0.0, 0.1685], ["Si", 0.0027, 0.75, 0.1685], ["Ge", 0.2472, 0.5, 0.1685], ["Si", 0.5027, 0.25, 0.1685], ["Ge", 0.7472, 0.0, 0.1685], ["Si", 0.5027, 0.75, 0.1685], ["Ge", 0.7472, 0.5, 0.1685], ["Si", 0.1223, 0.125, 0.1264], ["Ge", 0.3778, 0.375, 0.1264], ["Si", 0.1223, 0.625, 0.1264], ["Ge", 0.3778, 0.875, 0.1264], ["Si", 0.6223, 0.125, 0.1264], ["Ge", 0.8778, 0.375, 0.1264], ["Si", 0.6223, 0.625, 0.1264], ["Ge", 0.8778, 0.875, 0.1264], ["Si", 0.9985, 0.9992, 0.0858], ["Ge", 0.2555, 0.2447, 0.0843], ["Si", 0.996, 0.5026, 0.0849], ["Ge", 0.2495, 0.7476, 0.0833], ["Si", 0.5001, 0.002, 0.0819], ["Ge", 0.7415, 0.2594, 0.0837], ["Si", 0.5102, 0.4923, 0.0831], ["Ge", 0.7512, 0.7501, 0.0813], ["Si", 0.1204, 0.3722, 0.0489], ["Ge", 0.3844, 0.1311, 0.0346], ["Si", 0.1065, 0.8657, 0.0434], ["Ge", 0.3883, 0.6194, 0.0426], ["Si", 0.6116, 0.3633, 0.0344], ["Ge", 0.8808, 0.1345, 0.0468], ["Si", 0.6244, 0.8809, 0.0392], ["Ge", 0.8784, 0.6183, 0.0361], ["Si", 0.0137, 0.2469, 0.0054], ["Ge", 0.2093, 0.0118, 0.0037], ["Si", 0.0363, 0.7135, 0.9968], ["Ge", 0.2376, 0.4966, 0.0063], ["Si", 0.5244, 0.2083, 0.979], ["Ge", 0.753, 0.0265, 0.0011], ["Si", 0.5169, 0.7366, 0.9998], ["Ge", 0.7217, 0.5191, 0.9911], ["O", 0.2306, 0.338, 0.6396], ["O", 0.2747, 0.0211, 0.6266], ["Sc", 0.6319, 0.4088, 0.5759], ["O", 0.7929, 0.3939, 0.5425], ["O", 0.966, 0.8312, 0.5296], ["O", 0.5248, 0.0539, 0.4585], ["Ca", 0.148, 0.8191, 0.5689], ["Ca", 0.9624, 0.5664, 0.7875], ["Ca", 0.6167, 0.1964, 0.6518], ["O", 0.6169, 0.6466, 0.9788], ["O", 0.2207, 0.6461, 0.7911], ["O", 0.6129, 0.8513, 0.5359], ["O", 0.3467, 0.8658, 0.5643], ["Ca", 0.6159, 0.6994, 0.594], ["Sc", 0.1477, 0.7994, 0.7679], ["O", 0.6589, 0.1398, 0.9741], ["Sc", 0.7882, 0.219, 0.5234], ["Ca", 0.5245, 0.2245, 0.8876], ["O", 0.9128, 0.6617, 0.8537], ["Ca", 0.8184, 0.7999, 0.9287], ["O", 0.9087, 0.1555, 0.8261], ["O", 0.9701, 0.8244, 0.6749], ["Ca", 0.7203, 0.046, 0.765], ["O", 0.448, 0.8644, 0.688], ["O", 0.7149, 0.2804, 0.8783], ["Ca", 0.442, 0.8864, 0.5036], ["O", 0.2255, 0.2112, 0.5678], ["O", 0.6954, 0.8543, 0.7336], ["Sc", 0.1307, 0.9115, 0.6642], ["O", 0.7348, 0.9343, 0.8232], ["Sc", 0.157, 0.1798, 0.6328], ["O", 0.0252, 0.9602, 0.6093], ["O", 0.3545, 0.8558, 0.8894], ["O", 0.2545, 0.6306, 0.8996], ["Sc", 0.4861, 0.9464, 0.9222], ["O", 0.6863, 0.1922, 0.5737], ["Ca", 0.9329, 0.8588, 0.8287], ["O", 0.396, 0.3773, 0.4385], ["Ca", 0.5401, 0.4986, 0.6651], ["O", 0.5055, 0.3257, 0.9495], ["Sc", 0.9304, 0.134, 0.6869], ["O", 0.2245, 0.8496, 0.7168], ["Ca", 0.5121, 0.256, 0.7486], ["O", 0.8504, 0.3953, 0.4395], ["Ca", 0.0314, 0.7375, 0.4743], ["O", 0.3529, 0.323, 0.8747], ["Sc", 0.8539, 0.9063, 0.633], ["O", 0.2388, 0.7387, 0.4739], ["O", 0.6884, 0.2429, 0.7799], ["Sc", 0.5834, 0.8746, 0.8446], ["Ca", 0.9558, 0.3698, 0.5854], ["O", 0.7969, 0.9268, 0.5773], ["O", 0.7292, 0.7869, 0.6503], ["O", 0.1068, 0.0862, 0.6867], ["O", 0.9022, 0.8843, 0.439], ["O", 0.9088, 0.0096, 0.74], ["Sc", 0.3065, 0.0485, 0.567], ["O", 0.9859, 0.2441, 0.6398], ["Sc", 0.6172, 0.9244, 0.6807], ["Ca", 0.0488, 0.1227, 0.773], ["Ca", 0.8498, 0.6089, 0.6565], ["O", 0.8504, 0.9688, 0.9639], ["Ca", 0.7792, 0.0545, 0.8813], ["O", 0.4451, 0.6206, 0.7277], ["O", 0.7726, 0.7197, 0.4716], ["O", 0.6425, 0.8767, 0.9055], ["Ca", 0.2662, 0.221, 0.9351], ["O", 0.1512, 0.0052, 0.5356], ["Sc", 0.2998, 0.2903, 0.8158], ["Sc", 0.7814, 0.8603, 0.5149], ["Sc", 0.1293, 0.1596, 0.5082], ["O", 0.1549, 0.1175, 0.8894], ["Ca", 0.3582, 0.7034, 0.8413], ["Ca", 0.7374, 0.5692, 0.8561], ["Sc", 0.0262, 0.0267, 0.9276], ["O", 0.0519, 0.0743, 0.4587], ["O", 0.5754, 0.6848, 0.8365], ["O", 0.5592, 0.0799, 0.7135], ["Ca", 0.3887, 0.4762, 0.9193], ["O", 0.0073, 0.5177, 0.6276], ["O", 0.7955, 0.0371, 0.5122], ["Sc", 0.0349, 0.2303, 0.8629], ["O", 0.1247, 0.282, 0.8117], ["Ca", 0.3847, 0.9832, 0.7416], ["Sc", 0.4793, 0.209, 0.4943], ["Sc", 0.8462, 0.3313, 0.9226], ["Sc", 0.9564, 0.006, 0.5532], ["Ca", 0.7225, 0.5226, 0.4921], ["O", 0.0178, 0.5423, 0.4656], ["O", 0.8867, 0.5179, 0.7182], ["O", 0.2898, 0.5006, 0.5685], ["O", 0.1362, 0.9379, 0.8036], ["Sc", 0.7915, 0.293, 0.8241], ["O", 0.4439, 0.6802, 0.6364], ["Sc", 0.3946, 0.8665, 0.6237], ["O", 0.9368, 0.9252, 0.8906], ["O", 0.9245, 0.1682, 0.912], ["O", 0.9992, 0.7316, 0.9497], ["O", 0.5508, 0.9747, 0.6204], ["Sc", 0.3468, 0.3454, 0.5865], ["O", 0.4702, 0.3388, 0.5347], ["O", 0.5462, 0.5467, 0.4578], ["Ca", 0.3038, 0.004, 0.8406], ["O", 0.2208, 0.559, 0.6984], ["O", 0.4644, 0.0767, 0.5366], ["Sc", 0.3389, 0.7157, 0.6873], ["O", 0.1944, 0.9407, 0.9544], ["O", 0.3754, 0.3933, 0.7745], ["O", 0.2507, 0.4144, 0.9606], ["O", 0.9716, 0.1937, 0.5382], ["O", 0.7975, 0.4583, 0.7991], ["O", 0.943, 0.3328, 0.9748], ["O", 0.5919, 0.559, 0.5448], ["O", 0.1061, 0.1436, 0.9832], ["O", 0.6944, 0.521, 0.6215], ["Sc", 0.7835, 0.3802, 0.7377], ["O", 0.4306, 0.797, 0.9645], ["Sc", 0.2674, 0.7759, 0.9344], ["Ca", 0.4146, 0.5274, 0.5151], ["O", 0.1633, 0.6377, 0.9889], ["O", 0.2839, 0.2086, 0.475], ["Ca", 0.0414, 0.5784, 0.8998], ["O", 0.9569, 0.3929, 0.8798], ["O", 0.6387, 0.3542, 0.7025], ["O", 0.5066, 0.0345, 0.8684], ["O", 0.3896, 0.8838, 0.4335], ["O", 0.9245, 0.2673, 0.7268], ["O", 0.4398, 0.866, 0.7991], ["Ca", 0.205, 0.558, 0.6265], ["Ca", 0.0468, 0.4091, 0.6845], ["O", 0.7797, 0.0439, 0.6643], ["O", 0.7682, 0.4993, 0.9393], ["O", 0.6731, 0.2622, 0.4731], ["Ca", 0.5666, 0.7317, 0.766], ["O", 0.3577, 0.1408, 0.7898], ["O", 0.9716, 0.7573, 0.7677], ["Sc", 0.3045, 0.5365, 0.7506], ["Sc", 0.6296, 0.0172, 0.5674], ["Sc", 0.875, 0.8426, 0.7256], ["O", 0.2236, 0.7761, 0.6358], ["O", 0.4448, 0.1106, 0.9479], ["O", 0.5041, 0.3475, 0.6199]]}, "definitions": "The barrier for holes is the channel's valence edge less the insulator's, and that for electrons is the insulator's conduction edge less the channel's. By our own rule, the glass's valence edge passes over one filled level for every 20 anions, which in oxides usually puts it 0.2 to 0.7 eV under the highest, and with nitrogen can put it further. Its conduction edge passes over up to as many empty levels that are spread over fewer than ten atoms.", "run_times": ["r²SCAN and HSE06 on the channel's crystal in our DFT code (8 atoms): 40 s on 16 vCPUs (AMD EPYC).", "melt, quench and vibrations of the glass with PET-MAD, 6 runs (108 atoms): 1,427 to 1,481 s each on 4 vCPUs (Intel Xeon).", "r²SCAN relaxation of the glass in our DFT code, 6 runs (108 atoms): 115 to 456 s each on 16 vCPUs (AMD EPYC).", "levels of the glass in our DFT code, once with HSE06 and twice with dielectric-dependent PBE0, 6 runs (108 atoms): 247 to 586 s each on 16 vCPUs (AMD EPYC, Intel Xeon).", "melt and quench of the insulator on the channel with PET-MAD, 10 runs (230 atoms): 980 to 1,509 s each on 16 vCPUs (AMD EPYC, Intel Xeon).", "r²SCAN relaxation of the stack in our DFT code, 10 runs (230 atoms): 177 to 952 s each on 16 vCPUs (AMD EPYC, Intel Xeon)."]}